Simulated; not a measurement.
{"formula": "Ca6Ag5Si", "space_group": "Cmmm", "property": "Bader charges", "method": {"name": "r²SCAN, with Bader's analysis of the density", "program": "our DFT code", "known_error": "In our tests on over 100 crystals, our DFT code's and VASP's mean charges of an element differed by 0.01 e in the median, and by about 0.3 e at most, in perchlorates, where our DFT code's match a calculation with all the electrons."}, "notes": ["Sites are numbered by element in the order of the structure's list, and are given only where an element's atoms differ by 0.05 e or more.", "A Bader charge is not an oxidation state: in a salt it's usually smaller, and in an alloy it also counts how the atoms share the space.", "Our own script averages the atoms' charges, and gives any maximum of the density on a bond between two like atoms of a non-metal or metalloid to those atoms.", "Electrons between the atoms, as in an electride, count as an atom's unless the density has a maximum there."], "values": {"mean_charges_e": {"Ca": 1.34, "Ag": -1.22, "Si": -1.93}, "charges_of_unlike_sites_e": {"Ag1": -1.2, "Ag2": -1.29, "Ag3": -1.17}, "mean_basin_volumes_Å3": {"Ca": 14.8, "Ag": 33.7, "Si": 37.8}}, "structure": {"cell": {"a": 5.125, "b": 15.422, "c": 7.474}, "sites": [["Ca", "4k", 0, 0, 0.2581], ["Ca", "8n", 0, 0.3376, 0.2536], ["Ag", "2b", 0.5, 0, 0], ["Ag", "4i", 0, 0.1672, 0], ["Ag", "4j", 0, 0.1718, 0.5], ["Si", "2c", 0.5, 0, 0.5]], "relaxed_in": "r²SCAN", "starting_structure": "a calculated one from the Alexandria database"}, "ground_state": {"method": "r²SCAN", "program": "our DFT code", "energy_above_hull_meV_per_atom": 42, "magnetic_order": "none"}, "notes_on_the_results": {"notes": ["The remaining notes are on the crystal's structure and ground state.", "The crystal's relaxation began in space group P2/m with 12 atoms in the primitive cell, and ended within 0.03 Å of the higher symmetry of space group Cmmm."]}, "run_times": {"this_property": ["Our DFT code, r²SCAN single point with Bader charges (12 atoms, 300 k-points): 15 s on 16 vCPUs (AMD EPYC)."]}}